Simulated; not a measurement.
{"material": "amorphous Zr₀.₉Al₀.₁O₁.₆₇N₀.₁₉ on Si", "family": "amorphous insulators on silicon, germanium and other cubic channels", "design": {"channel": "Si", "host": "Zr", "guest": "Al", "share": 0.1, "nitrogen": 0.1}, "what": "one periodic stack of amorphous Zr₀.₉Al₀.₁O₁.₆₇N₀.₁₉ and Si(001), with two interfaces", "formula": "Al4Zr36N10O79Si88", "method": "A stack is periodic, with two abrupt interfaces on Si(001), and has no native oxide, interlayer, hydrogen or fixed charge. The insulator has just enough extra anions to take the electrons of the faces' cut bonds. The insulator was melted and quenched between the faces by the learned potential PET-MAD, with every mass set to 25 u, under restraints that keep the channel whole, its back bonds free of anions, the anions apart and the film unpolarised. Then r²SCAN relaxed it for up to about eight steps at one k-point, with the channel's inner planes held, and lined up the two sides by the potentials at their atoms. The insulator's edges are medians over 6 cells of the glass alone, which PET-MAD quenched and r²SCAN relaxed. They are from PBE0 with 1/ε∞ of exact exchange, in one snapshot of PET-MAD's zero-point and 300 K vibrations. The channel's edges are HSE06's at r²SCAN's lattice, with the valence edge raised as spin–orbit coupling raises r²SCAN's. The code is our DFT code, but for the channel's lattice and spin–orbit shift and the glass's ε∞, which are VASP's.", "check_against_measurements": {"summary": "This method failed its check, against internal photoemission from one group on 12 channels and photoemission from seven groups on silicon. Between channels, a change in the insulator's conduction edge over the channel's valence edge was 0.68 eV off (root mean square), where 0.5 was allowed and predicting no change gives 0.70. A change of insulator was 0.69 eV off for electrons, against 0.64, and 0.87 for holes, against 0.92. Without silica, both were about twice as far off as predicting no change. Against internal photoemission, the conduction edges of insulators other than silica lay 0.5 eV too low on silicon, on average, and 0.5 eV too high on germanium. Barriers for holes were 0.7 eV too high on average, and Al₂O₃'s and HfO₂'s on silicon 0.9 to 2.3 eV too high. Nine of the alloy channels weren't compared, SiGe among them. The channel's gap, which the barrier for electrons subtracts, is unchecked, as are the density, the permittivity and the bonds.", "properties": {}}, "caveats": ["The potential feels no long-range field, and it sets where the ions near the interface end up, and so the interface's dipole. Melting eight pairs again in r²SCAN moved their mean barriers by up to 0.7 eV, and the standard errors leave that out.", "A stack has a gap if r²SCAN gives it over 0.3 eV at its one k-point. The others are averaged in, and the mean is unsound if they are the majority.", "By our own rule, a cell is partly crystallised if its cations' strongest Bragg peak is over half a perfect crystal's. Glassy ones have 0.15 to 0.4 of it, and some lie between.", "The hybrid's gaps of these glasses can miss those of real films by about 2 eV either way. Silica's is 9.9 eV against a measured 8.9 (Afanas'ev and Stesmans, 2000)."], "why_null": "On silicon, melts by this potential put the conduction edges of Al₂O₃, AlN and ZrO₂ 0.9 to 1.7 eV below those from internal photoemission, so such melts' barriers are left null where the cations are mostly Al or mostly Zr.", "against_photoemission": "This very pair wasn't compared. In the check's ZrO₂ on Si, the insulator's conduction edge over the channel's valence edge is 0.57 eV below the median of 3 series of measurements (whose values span 1.0 eV), and the barrier for holes is 0.30 eV above the median of 3 series of measurements (whose values span 0.6 eV). Nitrogen moves the valence edge, and this design may miss by another amount.", "this_stack": {"electron_barrier_ev": null, "hole_barrier_ev": null, "r2scan_gap_at_one_k_point_ev": 0.048}, "mean_of_all_stacks": {"electron_barrier_ev": null, "hole_barrier_ev": null, "percent_with_a_gap": 70.0}, "partly_crystallised": false, "strongest_bragg_peak_of_the_cations": 0.399, "mean_atom_of_the_channel_faces": {"bonds_to_insulator_anions": 1.875, "bonds_to_insulator_cations": 0.0, "bonds_along_the_face": 0.125, "share_with_under_four_bonds": 0.0}, "largest_force_left_ev_angstrom": 0.081, "quench_ps": 14.1, "structure_from_learned_potential": {"lattice_angstrom": [[10.88, 0.0, 0.0], [0.0, 10.88, 0.0], [0.0, 0.0, 30.577]], "sites_fractional": [["Si", 0.9664, 0.9797, 0.4481], ["Si", 0.2649, 0.2588, 0.4462], ["Si", 0.9836, 0.4653, 0.448], ["Si", 0.2745, 0.7733, 0.4477], ["Si", 0.5004, 0.9816, 0.4406], ["Si", 0.7765, 0.2773, 0.4536], ["Si", 0.4672, 0.4699, 0.4433], ["Si", 0.7759, 0.7552, 0.4486], ["Si", 0.121, 0.3625, 0.4008], ["Si", 0.3786, 0.1228, 0.4008], ["Si", 0.122, 0.8773, 0.4049], ["Si", 0.366, 0.6207, 0.4011], ["Si", 0.627, 0.3717, 0.4045], ["Si", 0.8684, 0.1277, 0.4042], ["Si", 0.635, 0.8612, 0.4001], ["Si", 0.8806, 0.6151, 0.4029], ["Si", 0.9958, 0.2432, 0.3563], ["Si", 0.2475, 0.9992, 0.3573], ["Si", 0.0018, 0.7476, 0.3582], ["Si", 0.2419, 0.4962, 0.3565], ["Si", 0.5037, 0.2493, 0.357], ["Si", 0.7493, 0.9999, 0.357], ["Si", 0.4982, 0.7445, 0.3566], ["Si", 0.7484, 0.4992, 0.3577], ["Si", 0.125, 0.125, 0.3113], ["Si", 0.375, 0.375, 0.3113], ["Si", 0.125, 0.625, 0.3113], ["Si", 0.375, 0.875, 0.3113], ["Si", 0.625, 0.125, 0.3113], ["Si", 0.875, 0.375, 0.3113], ["Si", 0.625, 0.625, 0.3113], ["Si", 0.875, 0.875, 0.3113], ["Si", 0.0, 0.0, 0.2669], ["Si", 0.25, 0.25, 0.2669], ["Si", 0.0, 0.5, 0.2669], ["Si", 0.25, 0.75, 0.2669], ["Si", 0.5, 0.0, 0.2669], ["Si", 0.75, 0.25, 0.2669], ["Si", 0.5, 0.5, 0.2669], ["Si", 0.75, 0.75, 0.2669], ["Si", 0.125, 0.375, 0.2224], ["Si", 0.375, 0.125, 0.2224], ["Si", 0.125, 0.875, 0.2224], ["Si", 0.375, 0.625, 0.2224], ["Si", 0.625, 0.375, 0.2224], ["Si", 0.875, 0.125, 0.2224], ["Si", 0.625, 0.875, 0.2224], ["Si", 0.875, 0.625, 0.2224], ["Si", 0.0, 0.25, 0.1779], ["Si", 0.25, 0.0, 0.1779], ["Si", 0.0, 0.75, 0.1779], ["Si", 0.25, 0.5, 0.1779], ["Si", 0.5, 0.25, 0.1779], ["Si", 0.75, 0.0, 0.1779], ["Si", 0.5, 0.75, 0.1779], ["Si", 0.75, 0.5, 0.1779], ["Si", 0.125, 0.125, 0.1334], ["Si", 0.375, 0.375, 0.1334], ["Si", 0.125, 0.625, 0.1334], ["Si", 0.375, 0.875, 0.1334], ["Si", 0.625, 0.125, 0.1334], ["Si", 0.875, 0.375, 0.1334], ["Si", 0.625, 0.625, 0.1334], ["Si", 0.875, 0.875, 0.1334], ["Si", 0.9998, 0.0033, 0.088], ["Si", 0.2516, 0.248, 0.0906], ["Si", 0.9989, 0.5039, 0.0858], ["Si", 0.2474, 0.7517, 0.0875], ["Si", 0.505, 0.9941, 0.0876], ["Si", 0.7554, 0.246, 0.0877], ["Si", 0.4984, 0.5044, 0.0917], ["Si", 0.7504, 0.7485, 0.088], ["Si", 0.1272, 0.3682, 0.0453], ["Si", 0.3811, 0.127, 0.047], ["Si", 0.1286, 0.8837, 0.0424], ["Si", 0.3787, 0.626, 0.0458], ["Si", 0.6293, 0.3843, 0.0505], ["Si", 0.8759, 0.1199, 0.0388], ["Si", 0.6215, 0.8617, 0.0408], ["Si", 0.8797, 0.6396, 0.0393], ["Si", 0.0359, 0.2239, 0.9965], ["Si", 0.2521, 0.0217, 0.9978], ["Si", 0.9627, 0.8195, 0.9964], ["Si", 0.2802, 0.4715, 0.0055], ["Si", 0.4932, 0.2738, 0.0069], ["Si", 0.7775, 0.9536, 0.9981], ["Si", 0.5089, 0.7168, 0.9911], ["Si", 0.7261, 0.5231, 0.0029], ["O", 0.0025, 0.5312, 0.8991], ["O", 0.8181, 0.5144, 0.6592], ["O", 0.9131, 0.3169, 0.8508], ["O", 0.1697, 0.5887, 0.7793], ["O", 0.9998, 0.037, 0.4974], ["Zr", 0.5312, 0.0697, 0.703], ["O", 0.947, 0.5204, 0.8068], ["O", 0.2372, 0.2414, 0.5858], ["O", 0.4741, 0.2063, 0.6513], ["Zr", 0.6201, 0.1051, 0.5418], ["O", 0.3687, 0.3629, 0.4587], ["N", 0.7117, 0.9781, 0.9486], ["O", 0.292, 0.514, 0.5377], ["Zr", 0.0992, 0.6949, 0.7206], ["O", 0.492, 0.2243, 0.5679], ["O", 0.0626, 0.9104, 0.5627], ["Zr", 0.1362, 0.6368, 0.5287], ["N", 0.4461, 0.7451, 0.9401], ["O", 0.4944, 0.2175, 0.7501], ["O", 0.968, 0.0253, 0.6329], ["O", 0.5628, 0.3492, 0.8284], ["O", 0.1232, 0.3854, 0.6431], ["O", 0.5282, 0.754, 0.652], ["Zr", 0.8897, 0.393, 0.9139], ["O", 0.0042, 0.2935, 0.9521], ["Zr", 0.042, 0.4101, 0.7691], ["O", 0.15, 0.2973, 0.8013], ["Zr", 0.0634, 0.0045, 0.7333], ["O", 0.7174, 0.7813, 0.7912], ["O", 0.2719, 0.8034, 0.6202], ["O", 0.0777, 0.5332, 0.4816], ["O", 0.7944, 0.4462, 0.9656], ["O", 0.4222, 0.4629, 0.6081], ["Zr", 0.4362, 0.9359, 0.8973], ["O", 0.9552, 0.6997, 0.5369], ["O", 0.4041, 0.459, 0.7665], ["O", 0.4277, 0.7014, 0.7949], ["O", 0.898, 0.4707, 0.5752], ["O", 0.8061, 0.9495, 0.86], ["Zr", 0.3732, 0.8145, 0.6768], ["O", 0.6418, 0.4872, 0.5693], ["O", 0.6347, 0.0275, 0.7632], ["O", 0.7025, 0.192, 0.6978], ["O", 0.57, 0.2155, 0.9681], ["O", 0.7869, 0.2082, 0.9124], ["Zr", 0.806, 0.0945, 0.647], ["N", 0.5419, 0.0085, 0.4932], ["Zr", 0.7908, 0.1296, 0.7556], ["Zr", 0.9939, 0.5259, 0.6407], ["Zr", 0.3725, 0.0999, 0.6064], ["O", 0.5814, 0.8175, 0.8745], ["O", 0.2919, 0.6734, 0.7137], ["Zr", 0.6173, 0.8423, 0.6064], ["O", 0.4685, 0.8949, 0.7303], ["O", 0.7265, 0.2381, 0.5947], ["Zr", 0.8764, 0.131, 0.8606], ["N", 0.0536, 0.0711, 0.8715], ["Zr", 0.5404, 0.8431, 0.7899], ["O", 0.7336, 0.6833, 0.4936], ["Zr", 0.8948, 0.8826, 0.5373], ["Zr", 0.5657, 0.3393, 0.6168], ["Zr", 0.08, 0.6047, 0.8495], ["Zr", 0.0779, 0.1981, 0.641], ["Zr", 0.7536, 0.3862, 0.8193], ["O", 0.2042, 0.7298, 0.8839], ["O", 0.0295, 0.7072, 0.6568], ["Al", 0.3313, 0.6076, 0.7649], ["O", 0.1593, 0.8787, 0.6958], ["Zr", 0.3221, 0.6149, 0.9115], ["O", 0.7291, 0.2194, 0.5022], ["Zr", 0.8593, 0.3087, 0.5484], ["Zr", 0.1024, 0.896, 0.8915], ["Zr", 0.3879, 0.4058, 0.835], ["Zr", 0.8751, 0.853, 0.806], ["Zr", 0.776, 0.3788, 0.698], ["O", 0.1836, 0.0257, 0.7809], ["N", 0.8661, 0.8717, 0.4689], ["O", 0.2701, 0.9691, 0.8715], ["O", 0.7807, 0.7601, 0.5878], ["O", 0.774, 0.7277, 0.9134], ["O", 0.0321, 0.516, 0.7103], ["O", 0.0024, 0.7837, 0.8477], ["O", 0.3932, 0.9986, 0.6633], ["N", 0.2586, 0.759, 0.5034], ["O", 0.1894, 0.0503, 0.6202], ["O", 0.4669, 0.5242, 0.8824], ["Al", 0.5281, 0.3763, 0.7386], ["N", 0.7314, 0.1928, 0.8171], ["O", 0.3008, 0.0165, 0.5461], ["O", 0.5858, 0.4001, 0.6821], ["O", 0.1128, 0.1579, 0.7021], ["O", 0.9246, 0.0332, 0.7903], ["O", 0.9014, 0.2647, 0.6579], ["O", 0.2407, 0.5012, 0.8601], ["O", 0.1399, 0.1185, 0.9858], ["O", 0.7602, 0.9938, 0.5678], ["O", 0.0242, 0.8394, 0.9478], ["O", 0.4645, 0.9787, 0.8246], ["Zr", 0.4142, 0.8793, 0.525], ["O", 0.2013, 0.2008, 0.4897], ["Zr", 0.7832, 0.611, 0.5507], ["O", 0.3847, 0.3697, 0.9907], ["Zr", 0.2489, 0.4239, 0.5931], ["N", 0.518, 0.7453, 0.5566], ["O", 0.3641, 0.2241, 0.8429], ["O", 0.5191, 0.5328, 0.4872], ["O", 0.9994, 0.2116, 0.5681], ["O", 0.7332, 0.4831, 0.8763], ["Zr", 0.1969, 0.1282, 0.8321], ["Al", 0.7225, 0.8744, 0.9012], ["Al", 0.6556, 0.1308, 0.9316], ["O", 0.1249, 0.5699, 0.592], ["O", 0.5091, 0.9827, 0.581], ["O", 0.6789, 0.4245, 0.7565], ["O", 0.3284, 0.9764, 0.9559], ["O", 0.2359, 0.5394, 0.9614], ["N", 0.615, 0.6064, 0.9773], ["N", 0.8826, 0.3753, 0.479], ["Zr", 0.629, 0.6258, 0.9068], ["O", 0.6539, 0.9858, 0.6564], ["O", 0.9978, 0.8103, 0.7555], ["Zr", 0.109, 0.8757, 0.6271], ["O", 0.8809, 0.0302, 0.7088], ["Zr", 0.5434, 0.1508, 0.8178], ["Zr", 0.4756, 0.5679, 0.548], ["Zr", 0.1377, 0.0981, 0.5392], ["O", 0.3922, 0.8741, 0.4529], ["O", 0.8866, 0.31, 0.752], ["O", 0.5492, 0.0878, 0.8899]]}, "structure_after_r2scan": {"lattice_angstrom": [[10.88, 0.0, 0.0], [0.0, 10.88, 0.0], [0.0, 0.0, 30.577]], "sites_fractional": [["Si", 0.9625, 0.9815, 0.4479], ["Si", 0.2624, 0.2598, 0.4451], ["Si", 0.982, 0.4693, 0.4472], ["Si", 0.2728, 0.7764, 0.4471], ["Si", 0.4984, 0.9828, 0.4402], ["Si", 0.7752, 0.2777, 0.4518], ["Si", 0.4647, 0.4711, 0.4429], ["Si", 0.7738, 0.7565, 0.4479], ["Si", 0.1201, 0.3659, 0.3998], ["Si", 0.3774, 0.124, 0.3999], ["Si", 0.1197, 0.8794, 0.4045], ["Si", 0.3645, 0.6224, 0.4007], ["Si", 0.6255, 0.373, 0.4039], ["Si", 0.8672, 0.1286, 0.4029], ["Si", 0.6333, 0.8624, 0.3994], ["Si", 0.879, 0.6175, 0.4016], ["Si", 0.996, 0.2442, 0.3561], ["Si", 0.2472, 0.9992, 0.3573], ["Si", 0.0016, 0.7487, 0.3579], ["Si", 0.2428, 0.497, 0.3563], ["Si", 0.5031, 0.25, 0.3568], ["Si", 0.7489, 0.9993, 0.3567], ["Si", 0.4975, 0.7446, 0.3566], ["Si", 0.7477, 0.4991, 0.3575], ["Si", 0.125, 0.125, 0.3113], ["Si", 0.375, 0.375, 0.3113], ["Si", 0.125, 0.625, 0.3113], ["Si", 0.375, 0.875, 0.3113], ["Si", 0.625, 0.125, 0.3113], ["Si", 0.875, 0.375, 0.3113], ["Si", 0.625, 0.625, 0.3113], ["Si", 0.875, 0.875, 0.3113], ["Si", 0.0, 0.0, 0.2669], ["Si", 0.25, 0.25, 0.2669], ["Si", 0.0, 0.5, 0.2669], ["Si", 0.25, 0.75, 0.2669], ["Si", 0.5, 0.0, 0.2669], ["Si", 0.75, 0.25, 0.2669], ["Si", 0.5, 0.5, 0.2669], ["Si", 0.75, 0.75, 0.2669], ["Si", 0.125, 0.375, 0.2224], ["Si", 0.375, 0.125, 0.2224], ["Si", 0.125, 0.875, 0.2224], ["Si", 0.375, 0.625, 0.2224], ["Si", 0.625, 0.375, 0.2224], ["Si", 0.875, 0.125, 0.2224], ["Si", 0.625, 0.875, 0.2224], ["Si", 0.875, 0.625, 0.2224], ["Si", 0.0, 0.25, 0.1779], ["Si", 0.25, 0.0, 0.1779], ["Si", 0.0, 0.75, 0.1779], ["Si", 0.25, 0.5, 0.1779], ["Si", 0.5, 0.25, 0.1779], ["Si", 0.75, 0.0, 0.1779], ["Si", 0.5, 0.75, 0.1779], ["Si", 0.75, 0.5, 0.1779], ["Si", 0.125, 0.125, 0.1334], ["Si", 0.375, 0.375, 0.1334], ["Si", 0.125, 0.625, 0.1334], ["Si", 0.375, 0.875, 0.1334], ["Si", 0.625, 0.125, 0.1334], ["Si", 0.875, 0.375, 0.1334], ["Si", 0.625, 0.625, 0.1334], ["Si", 0.875, 0.875, 0.1334], ["Si", 0.9966, 0.0038, 0.0879], ["Si", 0.2501, 0.2528, 0.0914], ["Si", 0.9985, 0.5059, 0.086], ["Si", 0.2454, 0.7522, 0.0873], ["Si", 0.5028, 0.997, 0.0884], ["Si", 0.7549, 0.2457, 0.0877], ["Si", 0.499, 0.5046, 0.0906], ["Si", 0.7486, 0.7494, 0.0873], ["Si", 0.129, 0.3741, 0.0453], ["Si", 0.3814, 0.1339, 0.0488], ["Si", 0.1232, 0.8837, 0.0421], ["Si", 0.377, 0.6283, 0.0449], ["Si", 0.631, 0.3826, 0.0492], ["Si", 0.8689, 0.1173, 0.0379], ["Si", 0.6174, 0.8666, 0.0412], ["Si", 0.8816, 0.6414, 0.0382], ["Si", 0.0309, 0.2271, 0.001], ["Si", 0.2446, 0.0322, 0.0034], ["Si", 0.9558, 0.8252, 0.9951], ["Si", 0.2838, 0.4725, 0.0034], ["Si", 0.4946, 0.2738, 0.0055], ["Si", 0.7652, 0.9534, 0.9946], ["Si", 0.5062, 0.7277, 0.9915], ["Si", 0.7256, 0.527, 0.0033], ["O", 0.0059, 0.5236, 0.8965], ["O", 0.8123, 0.5088, 0.6535], ["O", 0.9276, 0.3098, 0.8505], ["O", 0.163, 0.5869, 0.776], ["O", 0.9952, 0.0397, 0.4965], ["Zr", 0.5181, 0.0833, 0.703], ["O", 0.9482, 0.5071, 0.8044], ["O", 0.2372, 0.2471, 0.5804], ["O", 0.4678, 0.2143, 0.6488], ["Zr", 0.6171, 0.11, 0.5414], ["O", 0.3665, 0.3636, 0.4573], ["N", 0.6909, 0.9729, 0.9449], ["O", 0.2855, 0.5201, 0.5361], ["Zr", 0.0897, 0.6951, 0.7188], ["O", 0.4898, 0.2283, 0.5659], ["O", 0.059, 0.9124, 0.5609], ["Zr", 0.1297, 0.644, 0.5283], ["N", 0.443, 0.7633, 0.9407], ["O", 0.4899, 0.2336, 0.7464], ["O", 0.962, 0.0237, 0.6313], ["O", 0.5714, 0.3624, 0.8227], ["O", 0.1158, 0.3854, 0.6398], ["O", 0.5161, 0.759, 0.6513], ["Zr", 0.8948, 0.3837, 0.9117], ["O", 0.9925, 0.3021, 0.9579], ["Zr", 0.048, 0.4, 0.7655], ["O", 0.1493, 0.2779, 0.7938], ["Zr", 0.0517, 0.0012, 0.7328], ["O", 0.6965, 0.8005, 0.7903], ["O", 0.2686, 0.8171, 0.618], ["O", 0.0741, 0.5416, 0.4799], ["O", 0.7715, 0.4682, 0.9558], ["O", 0.4176, 0.4668, 0.6059], ["Zr", 0.4308, 0.9511, 0.9086], ["O", 0.9477, 0.706, 0.5354], ["O", 0.4086, 0.4772, 0.7651], ["O", 0.4074, 0.7229, 0.7941], ["O", 0.8939, 0.4758, 0.5707], ["O", 0.8093, 0.9472, 0.8602], ["Zr", 0.3646, 0.8261, 0.6777], ["O", 0.6355, 0.4927, 0.5672], ["O", 0.6216, 0.0389, 0.7641], ["O", 0.6968, 0.1956, 0.6965], ["O", 0.5732, 0.2173, 0.9664], ["O", 0.7965, 0.1987, 0.9105], ["Zr", 0.799, 0.0927, 0.6464], ["N", 0.5392, 0.0099, 0.4924], ["Zr", 0.7811, 0.1273, 0.7542], ["Zr", 0.989, 0.5297, 0.6387], ["Zr", 0.3676, 0.1061, 0.6045], ["O", 0.5555, 0.8719, 0.8641], ["O", 0.2829, 0.6798, 0.7118], ["Zr", 0.6097, 0.8466, 0.6074], ["O", 0.4595, 0.9071, 0.7285], ["O", 0.7213, 0.2451, 0.5913], ["Zr", 0.8868, 0.1268, 0.8563], ["N", 0.0651, 0.0643, 0.8639], ["Zr", 0.5174, 0.8677, 0.7936], ["O", 0.729, 0.6805, 0.4912], ["Zr", 0.8906, 0.888, 0.5372], ["Zr", 0.5624, 0.3464, 0.6154], ["Zr", 0.0808, 0.6014, 0.8472], ["Zr", 0.0691, 0.1996, 0.6406], ["Zr", 0.7695, 0.3846, 0.814], ["O", 0.1966, 0.7296, 0.8841], ["O", 0.0231, 0.7101, 0.6542], ["Al", 0.324, 0.6181, 0.7636], ["O", 0.1501, 0.88, 0.6939], ["Zr", 0.3284, 0.629, 0.911], ["O", 0.7264, 0.2194, 0.4996], ["Zr", 0.8544, 0.3118, 0.547], ["Zr", 0.0946, 0.8912, 0.8889], ["Zr", 0.4016, 0.4232, 0.8341], ["Zr", 0.8624, 0.8477, 0.805], ["Zr", 0.7741, 0.3803, 0.6963], ["O", 0.1756, 0.0085, 0.7781], ["N", 0.8618, 0.874, 0.4674], ["O", 0.2757, 0.962, 0.8764], ["O", 0.7732, 0.7672, 0.5864], ["O", 0.7374, 0.7225, 0.8985], ["O", 0.0244, 0.5154, 0.7069], ["O", 0.9974, 0.7752, 0.8446], ["O", 0.38, 0.011, 0.6624], ["N", 0.2552, 0.7643, 0.5023], ["O", 0.1801, 0.059, 0.6152], ["O", 0.4783, 0.5296, 0.8857], ["Al", 0.5292, 0.3901, 0.7375], ["N", 0.7365, 0.1971, 0.8155], ["O", 0.2979, 0.0225, 0.5434], ["O", 0.5848, 0.4067, 0.68], ["O", 0.1022, 0.1562, 0.7011], ["O", 0.9146, 0.027, 0.7879], ["O", 0.8939, 0.2614, 0.6555], ["O", 0.2527, 0.5179, 0.8558], ["O", 0.135, 0.1252, 0.9863], ["O", 0.7571, 0.0013, 0.5678], ["O", 0.0112, 0.8445, 0.9454], ["O", 0.4165, 0.0282, 0.8106], ["Zr", 0.4098, 0.8837, 0.5246], ["O", 0.1946, 0.201, 0.487], ["Zr", 0.7755, 0.6163, 0.5501], ["O", 0.3875, 0.37, 0.9884], ["Zr", 0.244, 0.4264, 0.5911], ["N", 0.5162, 0.7498, 0.5553], ["O", 0.3638, 0.2488, 0.8414], ["O", 0.5147, 0.5357, 0.4864], ["O", 0.9948, 0.2164, 0.5668], ["O", 0.7462, 0.4635, 0.8731], ["Zr", 0.2244, 0.1111, 0.827], ["Al", 0.6987, 0.8763, 0.8944], ["Al", 0.657, 0.1344, 0.9283], ["O", 0.1197, 0.5739, 0.5902], ["O", 0.5037, 0.9862, 0.5795], ["O", 0.6835, 0.4343, 0.7533], ["O", 0.3313, 0.9934, 0.963], ["O", 0.2446, 0.5406, 0.9581], ["N", 0.6121, 0.6155, 0.9814], ["N", 0.8811, 0.376, 0.4753], ["Zr", 0.6481, 0.5784, 0.9131], ["O", 0.6416, 0.9923, 0.6549], ["O", 0.9822, 0.8072, 0.7523], ["Zr", 0.1033, 0.8796, 0.6261], ["O", 0.8684, 0.0273, 0.7063], ["Zr", 0.5397, 0.1671, 0.8193], ["Zr", 0.469, 0.5734, 0.5473], ["Zr", 0.1339, 0.1023, 0.5392], ["O", 0.3908, 0.8754, 0.451], ["O", 0.8848, 0.3077, 0.7499], ["O", 0.5455, 0.1081, 0.8862]]}, "definitions": "The barrier for holes is the channel's valence edge less the insulator's, and that for electrons is the insulator's conduction edge less the channel's. By our own rule, the glass's valence edge passes over one filled level for every 20 anions, which in oxides usually puts it 0.2 to 0.7 eV under the highest, and with nitrogen can put it further. Its conduction edge passes over up to as many empty levels that are spread over fewer than ten atoms.", "run_times": ["r²SCAN and HSE06 on the channel's crystal in our DFT code (8 atoms): 26 s on 16 vCPUs (Intel Xeon).", "melt, quench and vibrations of the glass with PET-MAD, 6 runs (103 atoms): 1,138 to 2,050 s each on 4 vCPUs (AMD EPYC, Intel Xeon).", "r²SCAN relaxation of the glass in our DFT code, 6 runs (103 atoms): 181 to 484 s each on 16 vCPUs (AMD EPYC, Intel Xeon).", "levels of the glass in our DFT code, once with HSE06 and twice with dielectric-dependent PBE0, 6 runs (103 atoms): 314 to 489 s each on 16 vCPUs (Intel Xeon).", "melt and quench of the insulator on the channel with PET-MAD, 10 runs (217 atoms): 879 to 1,432 s each on 16 vCPUs (AMD EPYC).", "r²SCAN relaxation of the stack in our DFT code, 10 runs (217 atoms): 116 to 208 s each on 16 vCPUs (AMD EPYC, Intel Xeon)."]}